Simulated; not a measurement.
{"formula": "Y8GeTe4Se3", "space_group": "R-3m", "property": "optical response and colour of a metal", "method": {"name": "r²SCAN+rVV10", "program": "dft", "known_error": "In our tests on 21 metals, its reflectance near 633 nm missed the measured one by 4 percentage points in the median, but by 19 to 28 in copper, TiN and AuAl₂, and in an earlier test by 38 in VN."}, "notes": ["The spectrum is that of independent particles, without local fields or spin–orbit coupling. The free electrons' damping isn't calculated, but taken as 0.1 eV. The transitions between bands are smeared by 0.1 eV, and their lifetimes, which would smooth peaks and dips, are left out.", "A reflectance is a flat surface's at normal incidence, and the colour is that of its mirror reflection in daylight. They and ε are means over polarisations. The film is free-standing and has that mean ε, and the sunlight is AM1.5G. The sphere is far smaller than the wavelength, and a value for a range is a mean over photon energy.", "The lowest plasmon is taken as the first energy at which ε₁ rises through zero with an ε₂ under 2, or under 5 if that zero is sharp. The strongest peak of energy loss can lie far higher. Over 8 eV ε₁ often grazes zero, so the plasmon can be many eV wide, and another zero could have counted. Its energy hasn't been tested against measurement."], "structure": {"cell": {"a": 8.354, "c": 21.082}, "sites": [["Y", "6c", 0, 0, 0.2612], ["Y", "18h", 0.1633, 0.8367, 0.0723], ["Ge", "3a", 0, 0, 0], ["Te", "3b", 0, 0, 0.5], ["Te", "9d", 0.5, 0, 0.5], ["Se", "9e", 0.5, 0, 0]], "relaxed_in": "r²SCAN+rVV10", "starting_structure": "a calculated one from the Alexandria database"}, "values": {"unscreened_plasma_energy_of_free_electrons_eV": 3.25, "least_unscreened_plasma_energy_over_polarisations_eV": 2.48, "polarisation_of_plasmon_and_onset": "across c", "lowest_plasmon_eV": 16.24, "interband_onset_eV": null, "reflectance_percent": {"450 nm": 25, "550 nm": 27, "633 nm": 30, "650 nm": 31}, "permittivity_at_633_nm": {"ε1": 0.86, "ε2": 6.2}, "interband_ε2": {"0.5 eV": 56, "0.75 eV": 17, "1 eV": 6.3, "1.25 eV": 9.3, "1.5 eV": 13, "2 eV": 6.1, "3 eV": 5.2, "5 eV": 8.6}, "colour_CIELAB": {"L*": 59, "a*": 2, "b*": 3, "C*": 4}, "sunlight_absorbed_by_an_opaque_piece_percent": 54, "daylight_through_a_10_nm_film_percent": 56, "width_of_hyperbolic_range_eV": 0.5, "absorption_of_a_small_sphere_in_water_um2_per_um3": {"400 to 700 nm": 21, "700 to 1350 nm": 14}, "mean_interband_ε2_from_800_to_2500_nm": 16}, "ground_state": {"method": "r²SCAN+rVV10", "program": "dft", "energy_above_hull_meV_per_atom": 13, "magnetic_order": "none"}, "notes_on_the_results": {"notes": ["The free electrons' plasma energy is 3.25 eV (3.6 across c and 2.5 along c). The plasmon is given for light polarised across c, where the crystal conducts best. That polarisation's ε₁ first rises through zero at 1.87 eV, but with an ε₂ of 3.8 that is too damped to count as a plasmon. With such a loss a zero counts only if its width is under a fifth of its energy, and this one's width is 0.74 eV. The lowest zero that is sharp, or has little loss, is the plasmon at 16.24 eV.", "Up to 8 eV, the mean ε₂ of the transitions between bands has local peaks of 16 at 1.4 eV and 9.1 at 4.6 eV. For light polarised across c, the ε₂ of the transitions between bands is already over 1 at 0.3 eV, the lowest energy that is looked at, so no onset is given. A clear window, in which it stays under 1 just above the plasmon, is looked for only where the plasmon lies under 5 eV.", "At 633 nm, by axis, ε is 0.84 + 4.0i across c and 0.91 + 11i along c. Depending on the polarisation, it reflects 23% across c and 42% along c, a contrast of 18 points by the unrounded values.", "Between 0.5 and 5 eV, a small sphere of it in water absorbs with its most prominent peak at 1.69 eV, where its cross-section for each volume is 33 μm² per μm³ and ε is −2.5 + 3.9i for the polarisation that absorbs most. The sphere's plasmon needs ε₁ near −3.5 and a small ε₂.", "From 0.80 eV to 1.30 eV the crystal is hyperbolic: ε₁ is negative for one polarisation and positive for another, and in both larger in size than ε₂. The loss matters least at 1.00 eV, where ε is −22 + 8.4i across c and 15 + 5.1i along c. Its lower end is set by the positive ε₁, and just beyond it ε is 5.5 + 5.6i along c. Its upper end is set by the positive ε₁, and just beyond it ε is 25 + 26i along c."]}, "run_times": {"this_property": ["r²SCAN+rVV10 single point with independent-particle optics (16 atoms, 162 k-points, 81-point k-mesh for the optics, 265 bands, k·p interpolation between the k-points): 60 s on 16 vCPUs (AMD EPYC)."]}}